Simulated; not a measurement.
{"formula": "Ba2In", "space_group": "Pnma", "property": "shifts of the vibrations at Γ with pressure", "method": {"name": "harmonic modes at Γ, from force constants by displacements in r²SCAN, in cells with 2% less and more volume, with the shape and atoms relaxed, in the same magnetic order", "program": "The DFT code, with our own scripts for the modes and their slopes", "known_error": "In our only test on a metal, Sb, the slope was nearly twice the measured one, while in 14 insulators without moments, half of 62 measured slopes, all under 10 cm⁻¹ per GPa, were met within 0.4."}, "notes": ["A Grüneisen parameter is −d ln ν/d ln V, and a slope is that times the frequency over the bulk modulus, both at zero pressure and 0 K.", "Under 50 cm⁻¹ neither a Grüneisen parameter nor a slope counts as a value, since a small error in the forces can change them much.", "In our tests, two codes' Grüneisen parameters differed by up to 0.15 for lines above 170 cm⁻¹, and mostly by up to 0.4 for those from 90 to 150, and none under 90 was compared. For a line near 90 cm⁻¹ that pressure softens fast, they were −5.9 and −4.4.", "In our tests on 20 non-magnetic metals in r²SCAN, 1.5 times the k-points along each axis changed the highest line's Grüneisen parameter by 3% or less in 18, and by 10 and 14% in the other two.", "The k-points can move a metal's low modes far: in our tests a denser mesh raised one by half in one metal, and made a large imaginary one real in another."], "caution": "Some of these results are doubtful; see the notes after them.", "structure": {"cell": {"a": 8.243, "b": 5.926, "c": 10.975}, "sites": [["Ba", "4c", 0.0198, 0.25, 0.1899], ["Ba", "4c", 0.1729, 0.25, 0.5752], ["In", "4c", 0.2361, 0.25, 0.8955]], "relaxed_in": "r²SCAN", "starting_structure": "a calculated one from the Materials Project"}, "values": {"highest_mode_slope_cm-1_per_GPa": 6.8, "highest_mode_gruneisen_parameter": 0.9, "least_gruneisen_parameter_of_modes_from_50_cm-1": -0.4, "modes": [{"frequency_cm-1": 32, "symmetry": "B1u", "allowed_in": "infrared", "gruneisen_parameter": null, "slope_cm-1_per_GPa": null, "kinetic_energy_and_motion": "In 67%, Ba 33%"}, {"frequency_cm-1": 35, "symmetry": "Ag", "allowed_in": "Raman", "gruneisen_parameter": null, "slope_cm-1_per_GPa": null, "kinetic_energy_and_motion": "Ba 72%, In 28%"}, {"frequency_cm-1": 35, "symmetry": "Au", "allowed_in": "neither Raman nor infrared", "gruneisen_parameter": null, "slope_cm-1_per_GPa": null, "kinetic_energy_and_motion": "Ba 62%, In 38%"}, {"frequency_cm-1": 39, "symmetry": "Ag", "allowed_in": "Raman", "gruneisen_parameter": null, "slope_cm-1_per_GPa": null, "kinetic_energy_and_motion": "Ba 96%"}, {"frequency_cm-1": 40, "symmetry": "B1u", "allowed_in": "infrared", "gruneisen_parameter": null, "slope_cm-1_per_GPa": null, "kinetic_energy_and_motion": "Ba 78%, In 22%"}, {"frequency_cm-1": 41, "symmetry": "B2g", "allowed_in": "Raman", "gruneisen_parameter": null, "slope_cm-1_per_GPa": null, "kinetic_energy_and_motion": "Ba 80%, In 20%"}, {"frequency_cm-1": 41, "symmetry": "B3g", "allowed_in": "Raman", "gruneisen_parameter": null, "slope_cm-1_per_GPa": null, "kinetic_energy_and_motion": "Ba 55%, In 45%"}, {"frequency_cm-1": 41, "symmetry": "B3u", "allowed_in": "infrared", "gruneisen_parameter": null, "slope_cm-1_per_GPa": null, "kinetic_energy_and_motion": "Ba 80%, In 20%"}, {"frequency_cm-1": 45, "symmetry": "B1g", "allowed_in": "Raman", "gruneisen_parameter": null, "slope_cm-1_per_GPa": null, "kinetic_energy_and_motion": "Ba 93%"}, {"frequency_cm-1": 47, "symmetry": "Ag", "allowed_in": "Raman", "gruneisen_parameter": null, "slope_cm-1_per_GPa": null, "kinetic_energy_and_motion": "In 58%, Ba 42%"}, {"frequency_cm-1": 49, "symmetry": "B2g", "allowed_in": "Raman", "gruneisen_parameter": null, "slope_cm-1_per_GPa": null, "kinetic_energy_and_motion": "Ba 87%"}, {"frequency_cm-1": 53, "symmetry": "B3u", "allowed_in": "infrared", "gruneisen_parameter": 1.9, "slope_cm-1_per_GPa": 7.7, "kinetic_energy_and_motion": "Ba 99%"}, {"frequency_cm-1": 55, "symmetry": "B1g", "allowed_in": "Raman", "gruneisen_parameter": -0.4, "slope_cm-1_per_GPa": -1.9, "kinetic_energy_and_motion": "In 74%, Ba 26%"}, {"frequency_cm-1": 58, "symmetry": "B2g", "allowed_in": "Raman", "gruneisen_parameter": 1.8, "slope_cm-1_per_GPa": 7.9, "kinetic_energy_and_motion": "Ba 95%"}, {"frequency_cm-1": 61, "symmetry": "B3g", "allowed_in": "Raman", "gruneisen_parameter": 0.6, "slope_cm-1_per_GPa": 2.7, "kinetic_energy_and_motion": "Ba 89%"}, {"frequency_cm-1": 62, "symmetry": "Au", "allowed_in": "neither Raman nor infrared", "gruneisen_parameter": 1.6, "slope_cm-1_per_GPa": 7.9, "kinetic_energy_and_motion": "Ba 94%"}, {"frequency_cm-1": 62, "symmetry": "B1u", "allowed_in": "infrared", "gruneisen_parameter": 2.2, "slope_cm-1_per_GPa": 10.5, "kinetic_energy_and_motion": "Ba 77%, In 23%"}, {"frequency_cm-1": 63, "symmetry": "B2u", "allowed_in": "infrared", "gruneisen_parameter": 1.1, "slope_cm-1_per_GPa": 5.4, "kinetic_energy_and_motion": "Ba 60%, In 40%"}, {"frequency_cm-1": 65, "symmetry": "Ag", "allowed_in": "Raman", "gruneisen_parameter": 0.6, "slope_cm-1_per_GPa": 3.0, "kinetic_energy_and_motion": "Ba 55%, In 45%"}, {"frequency_cm-1": 67, "symmetry": "B3u", "allowed_in": "infrared", "gruneisen_parameter": 1.2, "slope_cm-1_per_GPa": 6.3, "kinetic_energy_and_motion": "In 56%, Ba 44%"}, {"frequency_cm-1": 74, "symmetry": "B2g", "allowed_in": "Raman", "gruneisen_parameter": 0.6, "slope_cm-1_per_GPa": 3.1, "kinetic_energy_and_motion": "In 66%, Ba 34%"}, {"frequency_cm-1": 74, "symmetry": "B3u", "allowed_in": "infrared", "gruneisen_parameter": 0.8, "slope_cm-1_per_GPa": 4.4, "kinetic_energy_and_motion": "Ba 89%"}, {"frequency_cm-1": 75, "symmetry": "Ag", "allowed_in": "Raman", "gruneisen_parameter": 1.1, "slope_cm-1_per_GPa": 6.2, "kinetic_energy_and_motion": "Ba 84%, In 16%"}, {"frequency_cm-1": 78, "symmetry": "B2g", "allowed_in": "Raman", "gruneisen_parameter": 0.0, "slope_cm-1_per_GPa": 0.1, "kinetic_energy_and_motion": "In 76%, Ba 24%"}, {"frequency_cm-1": 79, "symmetry": "B1u", "allowed_in": "infrared", "gruneisen_parameter": 1.3, "slope_cm-1_per_GPa": 7.8, "kinetic_energy_and_motion": "Ba 93%"}, {"frequency_cm-1": 85, "symmetry": "B2u", "allowed_in": "infrared", "gruneisen_parameter": 1.4, "slope_cm-1_per_GPa": 9.0, "kinetic_energy_and_motion": "Ba 69%, In 31%"}, {"frequency_cm-1": 85, "symmetry": "Au", "allowed_in": "neither Raman nor infrared", "gruneisen_parameter": 2.0, "slope_cm-1_per_GPa": 13.5, "kinetic_energy_and_motion": "In 57%, Ba 43%"}, {"frequency_cm-1": 86, "symmetry": "B2g", "allowed_in": "Raman", "gruneisen_parameter": 1.3, "slope_cm-1_per_GPa": 8.4, "kinetic_energy_and_motion": "Ba 80%, In 20%"}, {"frequency_cm-1": 86, "symmetry": "B3u", "allowed_in": "infrared", "gruneisen_parameter": 0.9, "slope_cm-1_per_GPa": 5.8, "kinetic_energy_and_motion": "In 82%, Ba 18%"}, {"frequency_cm-1": 87, "symmetry": "B3g", "allowed_in": "Raman", "gruneisen_parameter": 1.3, "slope_cm-1_per_GPa": 8.5, "kinetic_energy_and_motion": "Ba 56%, In 44%"}, {"frequency_cm-1": 89, "symmetry": "B1g", "allowed_in": "Raman", "gruneisen_parameter": 1.0, "slope_cm-1_per_GPa": 6.7, "kinetic_energy_and_motion": "Ba 81%, In 19%"}, {"frequency_cm-1": 92, "symmetry": "Ag", "allowed_in": "Raman", "gruneisen_parameter": 1.1, "slope_cm-1_per_GPa": 7.9, "kinetic_energy_and_motion": "Ba 52%, In 48%"}, {"frequency_cm-1": 95, "symmetry": "B1u", "allowed_in": "infrared", "gruneisen_parameter": 0.9, "slope_cm-1_per_GPa": 6.8, "kinetic_energy_and_motion": "In 52%, Ba 48%"}], "bulk_modulus_GPa": 13, "percent_change_of_axes_for_1_percent_of_volume": {"a": 0.77, "b": 0.06, "c": 0.17}}, "ground_state": {"method": "r²SCAN", "program": "dft", "energy_above_hull_meV_per_atom": 10, "magnetic_order": "ferromagnetic", "kind_of_order_is_decided_in_this_method": false}, "notes_on_the_results": {"notes": ["The line at 40 cm⁻¹ moves too unevenly on the two sides to have a single slope. Squeezing and stretching give Grüneisen parameters of 13.75 and −2.17. Any other figure for such a line is the mean of the two sides', and counts as no value.", "If it's really a metal, free electrons largely hide the infrared lines.", "Its stability wasn't tested further by a spectrum from frozen waves.", "The remaining notes are on the crystal's structure and ground state.", "Learned potentials relaxed some other structures of this formula and put them higher, and DFT didn't calculate them, so one may still be lower.", "The magnetic order is undecided, since the lowest states are too close to rank with confidence. DFT often gives a metal weak moments that the real one lacks, so this one's may not be real."]}, "run_times": {"this_property": ["r²SCAN relaxation in a fixed cell, 8 runs (12 atoms, 168 k-points, spin-polarised): from 48 s (1 step) to 2.1 min (4 steps) on 16 vCPUs (AMD EPYC), summing to 10 min.", "r²SCAN finite-difference Γ-point phonons with their ground state, 3 runs (12 atoms, 168 k-points, spin-polarised): 17 to 20 min each on 16 vCPUs (AMD EPYC), summing to 56 min.", "Together these used 18 vCPU-hours."]}}